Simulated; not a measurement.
{"formula": "Sr3La3YTe8", "space_group": "R-3m", "property": "electric field gradients and quadrupole couplings", "method": {"name": "r²SCAN+rVV10", "program": "dft", "known_error": "In our tests on 74 crystals, 83 quadrupole couplings of various elements lay typically 10% from the measured ones, and within 25% four times in five, though small ones can be far off."}, "notes": ["The gradients are for atoms at rest. Vzz is the tensor's principal value of largest size. A coupling is the size of eQVzz/h, for the isotope's tabulated quadrupole moment Q (Stone, IAEA, INDC(NDS)-0833, 2021). A site's number counts its element's sites in the structure's order.", "Spin–orbit coupling is left out, which can move the gradients at and beside Te. In our tests it moved some heavy elements' by next to nothing, and Bi's in Bi₂Se₃ by over half."], "caution": "Some of these results are doubtful; see the notes after them.", "values": {"sites": {"Sr": {"Vzz_1e21_V_per_m2": -0.71, "asymmetry": 0.09, "isotope": "87Sr", "quadrupole_coupling_size_MHz": 5.23, "highest_NQR_line_MHz": 0.871}, "La": {"Vzz_1e21_V_per_m2": 1.17, "asymmetry": 0.79, "Vzz_axis": "towards a neighbouring Te", "isotope": "139La", "quadrupole_coupling_size_MHz": 5.84, "highest_NQR_line_MHz": 1.17}, "Y": {"Vzz_1e21_V_per_m2": -0.35, "asymmetry": 0.0}, "Te1": {"Vzz_1e21_V_per_m2": 0.62, "asymmetry": 0.0}, "Te2": {"Vzz_1e21_V_per_m2": 1.32, "asymmetry": 0.49}}}, "structure": {"cell": {"a": 9.127, "c": 22.924}, "sites": [["Sr", "9d", 0.5, 0, 0.5], ["La", "9e", 0.5, 0, 0], ["Y", "3a", 0, 0, 0], ["Te", "6c", 0, 0, 0.2511], ["Te", "18h", 0.1622, 0.8378, 0.079]], "relaxed_in": "r²SCAN+rVV10", "starting_structure": "a calculated one from the Alexandria database"}, "ground_state": {"method": "r²SCAN+rVV10", "program": "dft", "energy_above_hull_meV_per_atom": 35, "magnetic_order": "none"}, "notes_on_the_results": {"notes": ["At Sr, Y, Te1 and Te2, a coarser mesh of k-points may change the gradient by up to a quarter, or by 0.04 × 10²¹ V/m² where it is small.", "The remaining notes are on the crystal's structure and ground state.", "The ground state's Fermi level lies about 0.7 eV above a gap of about 1.4 eV, with 2 electrons between them for every 15 atoms."]}, "run_times": {"this_property": ["r²SCAN+rVV10 single point with electric field gradients, 2 runs (15 atoms): 17 s (6×6×6 k-mesh) and 22 s (7×7×7 k-mesh) on 16 vCPUs (AMD EPYC)."]}}